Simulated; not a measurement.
{"formula": "Cd3BeTe4", "space_group": "I-42m", "property": "shifts of the vibrations at Γ with pressure", "method": {"name": "harmonic modes at Γ, from force constants by displacements in r²SCAN+rVV10, in cells with 2% less and more volume, with the shape and atoms relaxed", "program": "The DFT code, with our own scripts for the modes and their slopes", "known_error": "In our tests on 14 insulators without moments, half of 62 measured slopes, all under 10 cm⁻¹ per GPa, were met within 0.4, and nine in ten within 1.1."}, "notes": ["A Grüneisen parameter is −d ln ν/d ln V, and a slope is that times the frequency over the bulk modulus, both at zero pressure and 0 K.", "Under 50 cm⁻¹ neither a Grüneisen parameter nor a slope counts as a value, since a small error in the forces can change them much.", "In our tests, two codes' Grüneisen parameters differed by up to 0.15 for lines above 170 cm⁻¹, and mostly by up to 0.4 for those from 90 to 150, and none under 90 was compared. For a line near 90 cm⁻¹ that pressure softens fast, they were −5.9 and −4.4.", "Polar modes are taken at their transverse frequencies.", "The values leave out spin–orbit coupling.", "The remaining notes are on the crystal's structure and ground state.", "The gap in r²SCAN+rVV10 is typically 20 to 30% too narrow, by our tests.", "With spin–orbit coupling a gap in r²SCAN+rVV10 is usually too narrow, so it needn't be nearer the real one than the gap without."], "structure": {"cell": {"a": 6.305, "c": 12.496}, "sites": [["Cd", "2a", 0, 0, 0], ["Cd", "4d", 0, 0.5, 0.25], ["Be", "2b", 0, 0, 0.5], ["Te", "8i", 0.2248, 0.2248, 0.3857]], "relaxed_in": "r²SCAN+rVV10", "starting_structure": "a calculated one from the Alexandria database"}, "values": {"highest_mode_slope_cm-1_per_GPa": 16.0, "highest_mode_gruneisen_parameter": 1.78, "least_gruneisen_parameter_of_modes_from_50_cm-1": -0.4, "modes": [{"frequency_cm-1": 40, "symmetry": "E", "allowed_in": "Raman and infrared", "gruneisen_parameter": null, "slope_cm-1_per_GPa": null, "kinetic_energy_and_motion": "Cd 57%, Te 43%"}, {"frequency_cm-1": 50, "symmetry": "B1", "allowed_in": "Raman", "gruneisen_parameter": null, "slope_cm-1_per_GPa": null, "kinetic_energy_and_motion": "Cd 66%, Te 34%"}, {"frequency_cm-1": 63, "symmetry": "B2", "allowed_in": "Raman and infrared", "gruneisen_parameter": -0.4, "slope_cm-1_per_GPa": -0.5, "kinetic_energy_and_motion": "Cd 59%, Te 38%"}, {"frequency_cm-1": 67, "symmetry": "E", "allowed_in": "Raman and infrared", "gruneisen_parameter": -0.4, "slope_cm-1_per_GPa": -0.6, "kinetic_energy_and_motion": "Cd 52%, Te 46%"}, {"frequency_cm-1": 125, "symmetry": "A1", "allowed_in": "Raman", "gruneisen_parameter": 1.3, "slope_cm-1_per_GPa": 3.6, "kinetic_energy_and_motion": "Te 100%; bends BeTe₄ groups"}, {"frequency_cm-1": 126, "symmetry": "A2", "allowed_in": "neither Raman nor infrared", "gruneisen_parameter": 1.3, "slope_cm-1_per_GPa": 3.5, "kinetic_energy_and_motion": "Te 100%; turns BeTe₄ groups"}, {"frequency_cm-1": 134, "symmetry": "E", "allowed_in": "Raman and infrared", "gruneisen_parameter": 1.6, "slope_cm-1_per_GPa": 4.5, "kinetic_energy_and_motion": "Cd 70%, Te 30%; stretches Cd–Te"}, {"frequency_cm-1": 139, "symmetry": "A1", "allowed_in": "Raman", "gruneisen_parameter": 1.4, "slope_cm-1_per_GPa": 4.2, "kinetic_energy_and_motion": "Te 100%; stretches Be–Te symmetrically"}, {"frequency_cm-1": 141, "symmetry": "B2", "allowed_in": "Raman and infrared", "gruneisen_parameter": 1.6, "slope_cm-1_per_GPa": 4.8, "kinetic_energy_and_motion": "Te 65%, Cd 35%; stretches Cd–Te"}, {"frequency_cm-1": 145, "symmetry": "B2", "allowed_in": "Raman and infrared", "gruneisen_parameter": 1.5, "slope_cm-1_per_GPa": 4.6, "kinetic_energy_and_motion": "Cd 66%, Te 34%; stretches Cd–Te"}, {"frequency_cm-1": 148, "symmetry": "E", "allowed_in": "Raman and infrared", "gruneisen_parameter": 1.9, "slope_cm-1_per_GPa": 6.0, "kinetic_energy_and_motion": "Te 58%, Cd 42%; stretches Cd–Te"}, {"frequency_cm-1": 151, "symmetry": "E", "allowed_in": "Raman and infrared", "gruneisen_parameter": 1.7, "slope_cm-1_per_GPa": 5.5, "kinetic_energy_and_motion": "Te 60%, Cd 40%; stretches Cd–Te"}, {"frequency_cm-1": 168, "symmetry": "B1", "allowed_in": "Raman", "gruneisen_parameter": 1.7, "slope_cm-1_per_GPa": 6.2, "kinetic_energy_and_motion": "Te 66%, Cd 34%; bends BeTe₄ groups"}, {"frequency_cm-1": 405, "symmetry": "E", "allowed_in": "Raman and infrared", "gruneisen_parameter": 1.85, "slope_cm-1_per_GPa": 16.1, "kinetic_energy_and_motion": "Be 96%; stretches Be–Te antisymmetrically"}, {"frequency_cm-1": 419, "symmetry": "B2", "allowed_in": "Raman and infrared", "gruneisen_parameter": 1.78, "slope_cm-1_per_GPa": 16.0, "kinetic_energy_and_motion": "Be 96%; stretches Be–Te antisymmetrically"}], "bulk_modulus_GPa": 47, "percent_change_of_axes_for_1_percent_of_volume": {"a": 0.33, "c": 0.34}}, "ground_state": {"method": "r²SCAN+rVV10", "program": "dft", "energy_above_hull_meV_per_atom": 15, "magnetic_order": "none"}, "notes_on_the_results": {"notes": ["A separate calculation of its harmonic spectrum, by frozen waves, found no imaginary mode at its own wavevectors."]}, "run_times": {"this_property": ["r²SCAN+rVV10 relaxation in a fixed cell, 5 runs (8 atoms, 147 k-points): from 7 s (1 step) to 13 s (3 steps) on 16 vCPUs (AMD EPYC), summing to 49 s.", "r²SCAN+rVV10 finite-difference Γ-point phonons with their ground state, 3 runs (8 atoms, 75 k-points): 34 to 43 s each on 16 vCPUs (AMD EPYC), summing to 1.9 min.", "Together these used 43 vCPU-minutes."]}}